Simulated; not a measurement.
{"formula": "Sr2YPt4In3", "space_group": "P-4m2", "property": "Bader charges", "method": {"name": "r²SCAN, with Bader's analysis of the density", "program": "our DFT code", "known_error": "In our tests on over 100 crystals, our DFT code's and VASP's mean charges of an element differed by 0.01 e in the median, and by about 0.3 e at most, in perchlorates, where our DFT code's match a calculation with all the electrons."}, "notes": ["Sites are numbered by element in the order of the structure's list, and are given only where an element's atoms differ by 0.05 e or more.", "A Bader charge is not an oxidation state: in a salt it's usually smaller, and in an alloy it also counts how the atoms share the space.", "Our own script averages the atoms' charges, and gives any maximum of the density on a bond between two like atoms of a non-metal or metalloid to those atoms.", "Electrons between the atoms, as in an electride, count as an atom's unless the density has a maximum there.", "The values leave out spin–orbit coupling."], "structure": {"cell": {"a": 4.614, "c": 11.367}, "sites": [["Sr", "2g", 0, 0.5, 0.2768], ["Y", "1a", 0, 0, 0], ["Pt", "1c", 0.5, 0.5, 0.5], ["Pt", "1d", 0, 0, 0.5], ["Pt", "2g", 0, 0.5, 0.8573], ["In", "1b", 0.5, 0.5, 0], ["In", "2g", 0, 0.5, 0.6212]], "relaxed_in": "r²SCAN", "starting_structure": "a calculated one from the Alexandria database"}, "values": {"mean_charges_e": {"Sr": 1.44, "Y": 1.66, "Pt": -1.41, "In": 0.37}, "charges_of_unlike_sites_e": {"Pt1": -1.06, "Pt2": -1.07, "Pt3": -1.75, "In1": 0.18, "In2": 0.46}, "mean_basin_volumes_Å3": {"Sr": 19.9, "Y": 16.6, "Pt": 30.3, "In": 21.5}}, "ground_state": {"method": "r²SCAN", "program": "our DFT code", "energy_above_hull_meV_per_atom": 92, "magnetic_order": "none"}, "run_times": {"this_property": ["Our DFT code, r²SCAN single point with Bader charges (10 atoms, 384 k-points): 40 s on 4 vCPUs (Intel Xeon)."]}}